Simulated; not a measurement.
{"formula": "Na3ScCl6", "space_group": "P2_1/c", "property": "phonon spectrum", "method": {"name": "harmonic phonons by finite displacements in r²SCAN", "program": "The DFT code for the forces and phonopy 4.13 for the interpolation, with our own scripts for the force constants and sums", "known_error": "In our tests of r²SCAN on insulators without moments, the highest optical frequency at Γ, without any longitudinal shift, was typically 1.3% from the measured one (91 crystals) and the entropy at 298 K 1.2% (62), with nine in ten within about 6 and 4%, but one soft polar mode was 30% too low."}, "notes": ["The force constants are from frozen waves at 8 distinct wavevectors, on a superlattice that is at least 13 Å across.", "The LO–TO splitting is from Born charges and ε∞ found by perturbation theory with r²SCAN.", "The optical frequencies at Γ are without the shift of the longitudinal modes.", "The sums over the modes are given whether or not the crystal survives to each temperature, and leave out anharmonicity and thermal expansion.", "An instability between the calculated wavevectors could be missed, as could a weak one to a uniform strain.", "The Debye temperature is that of a Debye spectrum with the same mean frequency, and can lie far from the usual one, which rests on the sound waves.", "The dispersion's lines are in the reciprocal axes of the conventional cell, and run from Γ up to the wave that doubles the primitive cell. A point with * is interpolated, which is least sure for the lowest branches, and can make a real mode imaginary. At ζ = 0 the longitudinal modes have their shift for that direction.", "Wavevectors q are in the reciprocal axes of the conventional cell.", "The remaining notes are on the crystal's structure and ground state.", "The gap of a halide in r²SCAN is typically 25 to 35% too narrow, by our tests."], "values": {"has_imaginary_modes": false, "highest_frequency_cm-1": 360, "optical_frequencies_at_gamma_cm-1": [40, 42, 52, 58, 71, 74, 83, 84, 85, 88, 91, 91, 91, 93, 98, 100, 108, 112, 115, 117, 120, 122, 126, 129, 133, 136, 140, 141, 147, 154, 156, 158, 164, 168, 168, 169, 171, 173, 182, 185, 187, 201, 202, 209, 215, 217, 218, 220, 237, 276, 282, 282, 285, 288, 303, 316, 319], "highest_longitudinal_frequency_at_gamma_cm-1": 360, "frequencies_at_zone_boundary_cm-1": {"q = (0, 0, 1/2)": [31, 31, 36, 36, 52, 52, 62, 62, 74, 74, 82, 82, 87, 87, 95, 95, 103, 103, 106, 106, 119, 119, 121, 121, 125, 125, 134, 134, 142, 142, 146, 146, 157, 157, 161, 161, 165, 165, 170, 170, 179, 179, 185, 185, 203, 203, 214, 214, 219, 219, 224, 224, 283, 283, 290, 290, 303, 303, 332, 332], "q = (1/2, 1/2, 1/2)": [38, 38, 47, 47, 56, 56, 75, 75, 75, 75, 78, 78, 82, 82, 87, 87, 98, 98, 102, 102, 108, 108, 110, 110, 120, 120, 134, 134, 145, 145, 149, 149, 153, 153, 157, 157, 170, 170, 177, 177, 180, 180, 181, 181, 202, 202, 213, 213, 219, 219, 244, 244, 282, 282, 291, 291, 298, 298, 326, 326], "q = (0, 1/2, 0)": [39, 39, 49, 49, 57, 57, 60, 60, 74, 74, 78, 78, 84, 84, 95, 95, 99, 99, 110, 110, 114, 114, 123, 123, 128, 128, 135, 135, 140, 140, 148, 148, 152, 152, 164, 164, 173, 173, 175, 175, 178, 178, 190, 190, 190, 190, 198, 198, 216, 216, 233, 233, 287, 287, 290, 290, 295, 295, 342, 342], "q = (1/2, 0, 1/2)": [40, 40, 50, 50, 55, 55, 66, 66, 69, 69, 73, 73, 82, 82, 91, 91, 103, 103, 105, 105, 113, 113, 125, 125, 126, 126, 139, 139, 143, 143, 144, 144, 155, 155, 161, 161, 164, 164, 178, 178, 184, 184, 191, 191, 192, 192, 197, 197, 218, 218, 229, 229, 285, 285, 286, 286, 298, 298, 342, 342], "q = (1/2, 0, 0)": [40, 44, 46, 47, 55, 55, 58, 64, 73, 74, 76, 84, 84, 85, 89, 90, 98, 100, 109, 115, 117, 117, 121, 123, 127, 130, 130, 131, 138, 140, 147, 155, 156, 158, 160, 164, 166, 172, 178, 179, 182, 183, 184, 186, 188, 189, 201, 202, 220, 222, 229, 231, 277, 280, 283, 289, 291, 300, 340, 347], "q = (0, 1/2, 1/2)": [43, 43, 45, 45, 56, 56, 62, 62, 73, 73, 77, 77, 92, 92, 97, 97, 99, 99, 107, 107, 117, 117, 124, 124, 132, 132, 137, 137, 138, 138, 148, 148, 157, 157, 159, 159, 167, 167, 180, 180, 180, 180, 182, 182, 189, 189, 203, 203, 217, 217, 234, 234, 277, 277, 290, 290, 292, 292, 347, 347], "q = (1/2, 1/2, 0)": [45, 45, 53, 53, 61, 61, 69, 69, 70, 70, 75, 75, 80, 80, 87, 87, 98, 98, 105, 105, 108, 108, 114, 114, 121, 121, 131, 131, 148, 148, 154, 154, 155, 155, 162, 162, 168, 168, 171, 171, 176, 176, 183, 183, 200, 200, 214, 214, 219, 219, 234, 234, 283, 283, 298, 298, 302, 302, 322, 322]}, "dispersion_cm-1": {"(ζ, 0, 0)": {"ζ = 0": [0, 0, 0, 42, 44, 51, 58, 71, 74, 83, 84, 85, 88, 91, 91, 91, 93, 98, 108, 109, 112, 117, 119, 120, 122, 126, 129, 136, 140, 141, 141, 151, 154, 156, 157, 168, 168, 168, 169, 172, 173, 185, 187, 201, 201, 202, 209, 215, 217, 218, 220, 237, 277, 282, 282, 285, 303, 303, 319, 359], "ζ = 1/4*": [33, 35, 42, 46, 51, 59, 63, 64, 68, 70, 77, 81, 82, 91, 94, 94, 96, 99, 104, 105, 112, 118, 121, 121, 127, 127, 133, 135, 142, 146, 150, 153, 156, 157, 159, 160, 163, 165, 169, 176, 180, 180, 187, 194, 195, 197, 207, 208, 215, 224, 225, 232, 278, 283, 287, 289, 291, 306, 324, 353], "ζ = 1/2": [40, 44, 46, 47, 55, 55, 58, 64, 73, 74, 76, 84, 84, 85, 89, 90, 98, 100, 109, 115, 117, 117, 121, 123, 127, 130, 130, 131, 138, 140, 147, 155, 156, 158, 160, 164, 166, 172, 178, 179, 182, 183, 184, 186, 188, 189, 201, 202, 220, 222, 229, 231, 277, 280, 283, 289, 291, 300, 340, 347]}, "(0, ζ, 0)": {"ζ = 0": [0, 0, 0, 40, 42, 51, 58, 71, 75, 83, 84, 85, 90, 91, 91, 91, 95, 98, 100, 110, 112, 115, 117, 120, 122, 126, 129, 133, 136, 140, 141, 147, 154, 156, 157, 164, 168, 169, 171, 173, 180, 182, 187, 198, 202, 203, 209, 215, 217, 220, 220, 237, 276, 282, 282, 288, 302, 316, 318, 354], "ζ = 1/4*": [26, 29, 45, 47, 53, 54, 59, 67, 68, 72, 79, 81, 82, 90, 91, 97, 97, 103, 104, 109, 111, 118, 120, 121, 122, 123, 131, 137, 139, 140, 144, 152, 153, 158, 159, 162, 169, 171, 173, 173, 180, 181, 184, 194, 196, 197, 206, 207, 215, 224, 226, 231, 282, 284, 285, 288, 298, 310, 325, 351], "ζ = 1/2": [39, 39, 49, 49, 57, 57, 60, 60, 74, 74, 78, 78, 84, 84, 95, 95, 99, 99, 110, 110, 114, 114, 123, 123, 128, 128, 135, 135, 140, 140, 148, 148, 152, 152, 164, 164, 173, 173, 175, 175, 178, 178, 190, 190, 190, 190, 198, 198, 216, 216, 233, 233, 287, 287, 290, 290, 295, 295, 342, 342]}, "(0, 0, ζ)": {"ζ = 0": [0, 0, 0, 42, 51, 54, 58, 71, 74, 83, 85, 87, 88, 91, 91, 93, 93, 98, 102, 108, 112, 117, 120, 120, 126, 127, 129, 136, 140, 141, 146, 154, 156, 156, 157, 167, 168, 168, 169, 171, 173, 184, 185, 187, 201, 207, 209, 216, 217, 218, 220, 237, 282, 282, 285, 288, 303, 307, 319, 345], "ζ = 1/4*": [16, 19, 35, 40, 47, 53, 57, 67, 73, 80, 83, 85, 90, 91, 95, 97, 97, 100, 102, 104, 113, 119, 121, 122, 123, 129, 131, 133, 140, 145, 146, 151, 152, 159, 159, 165, 166, 166, 170, 171, 175, 183, 184, 187, 201, 205, 211, 217, 217, 219, 220, 233, 282, 283, 288, 289, 304, 305, 322, 342], "ζ = 1/2": [31, 31, 36, 36, 52, 52, 62, 62, 74, 74, 82, 82, 87, 87, 95, 95, 103, 103, 106, 106, 119, 119, 121, 121, 125, 125, 134, 134, 142, 142, 146, 146, 157, 157, 161, 161, 165, 165, 170, 170, 179, 179, 185, 185, 203, 203, 214, 214, 219, 219, 224, 224, 283, 283, 290, 290, 303, 303, 332, 332]}}, "density_of_states": {"bin_width_cm-1": 20, "percent_of_modes": [0, 2, 8, 9, 10, 9, 9, 10, 11, 8, 6, 4, 0, 1, 8, 2, 2, 1]}, "mean_frequency_cm-1": 153, "mean_frequency_by_element_cm-1": {"Na": 133, "Sc": 228, "Cl": 151}, "debye_temperature_of_the_mean_frequency_K": 294, "widest_gap_cm-1": 32, "branch_groups": [{"branches": 52, "range_cm-1": [0, 244], "kinetic_energy_percent": {"Cl": 61, "Na": 34}}, {"branches": 8, "range_cm-1": [276, 360], "kinetic_energy_percent": {"Cl": 52, "Sc": 45}}], "zero_point_energy_meV_per_atom": 28.5, "vibrational_free_energy_meV_per_atom": {"50 K": 28, "100 K": 23, "200 K": 1, "298 K": -32, "600 K": -176, "1000 K": -426}, "vibrational_entropy_J_per_K_mol_atoms": {"50 K": 4.9, "100 K": 13.7, "200 K": 27.5, "298 K": 36.7, "600 K": 53.6, "1000 K": 66.2}, "isochoric_heat_capacity_J_per_K_mol_atoms": {"50 K": 8.7, "100 K": 16.8, "200 K": 22.2, "298 K": 23.6, "600 K": 24.6, "1000 K": 24.8}, "isochoric_specific_heat_at_298_K_J_per_g_K": 0.723, "mean_on_site_force_constant_N_per_m": {"Na": 28, "Sc": 166, "Cl": 60}, "rms_displacement_along_one_axis_at_298_K_Å": {"Na": 0.188, "Sc": 0.12, "Cl": 0.159}, "rms_displacement_along_one_axis_at_0_K_Å": {"Na": 0.082, "Sc": 0.05, "Cl": 0.066}, "rms_displacement_by_axis_at_298_K_Å": {"Na": {"a": 0.181, "b": 0.157, "c": 0.213}, "Sc": {"a": 0.123, "b": 0.114, "c": 0.124}, "Cl": {"a": 0.159, "b": 0.15, "c": 0.164}}}, "structure": {"cell": {"a": 6.653, "b": 7.142, "c": 11.884, "beta": 123.66}, "sites": [["Na", "2a", 0, 0, 0], ["Na", "4e", 0.2127, 0.086, 0.7455], ["Sc", "2d", 0.5, 0, 0.5], ["Cl", "4e", 0.1306, 0.1774, 0.4354], ["Cl", "4e", 0.2601, 0.7036, 0.4255], ["Cl", "4e", 0.4037, 0.0531, 0.2665]], "relaxed_in": "r²SCAN", "starting_structure": "a calculated one from the Materials Project"}, "ground_state": {"method": "r²SCAN", "program": "dft", "energy_above_hull_meV_per_atom": 0, "magnetic_order": "none"}, "notes_on_the_results": {"notes": ["The zone's boundary is listed only where a wave doubles the cell. The softest mode there has 67% of its kinetic energy on Cl, 21% on Na and 12% on Sc, and moves the atoms mostly along a."]}, "run_times": {"this_property": ["r²SCAN single point (20 atoms, 32 k-points): 19 s on 4 vCPUs (AMD EPYC).", "r²SCAN single point, 145 runs: from 8 s (20 atoms, 32 k-points) to 34 s (40 atoms, 16 k-points) on 16 vCPUs (AMD EPYC), summing to 40 min.", "r²SCAN DFPT permittivity and Born charges with their ground state (20 atoms, 24 k-points, further k-points of its own for the field's response): 14 s on 16 vCPUs (AMD EPYC).", "phonopy, phonon spectrum and thermal properties from given force constants (20 atoms): 4 s on 4 vCPUs (AMD EPYC).", "phonopy, phonon density of states from given force constants (20 atoms): 2 s on 4 vCPUs (AMD EPYC).", "phonopy, phonon dispersion from given force constants (20 atoms): 1 s on 4 vCPUs (AMD EPYC).", "Together these used 11 vCPU-hours."]}}